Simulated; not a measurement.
{"formula": "SbP3O9", "space_group": "Cc", "property": "refractive index and optical absorption", "method": {"name": "r²SCAN by independent particles, moved to HSE06's gap, without excitons, local fields, phonons or spin–orbit coupling", "program": "dft", "known_error": "In our tests on 54 crystals with direct gaps over 1.2 eV, it missed the refractive index measured below the gap by 3% on average, while Abbe numbers were about a quarter too high, and absorption near the edge was often only half the measured."}, "notes": ["If p, d or f levels of Sb form a band edge, spin–orbit coupling mixes them, which can shrink the spread between polarisations.", "The onsets share the error of HSE06's gap. In our tests on 19 crystals other than halides to which it gave over 6 eV, HSE06 missed the measured gap, mostly an edge of absorption, by 0.65 eV on average, and was usually too narrow.", "Coordinates of k are in the reciprocal axes of the conventional cell.", "The remaining notes are on the crystal's structure and ground state.", "The gap in r²SCAN is typically 20 to 30% too narrow, by our tests."], "caution": "Some of these results are doubtful; see the notes after them.", "values": {"refractive_index_at_long_wavelengths": 1.64, "electronic_permittivity": 2.7, "refractive_index_at_589_nm": 1.66, "refractive_index_at_589_nm_by_polarisation": {"along b": 1.64, "nearly perpendicular to the ab plane": 1.66, "at 8° from a": 1.69}, "birefringence_at_long_wavelengths": 0.037, "birefringence_at_589_nm": 0.04, "abbe_number": 46, "onset_of_direct_absorption_at_1_per_μm_eV": 6.13, "onset_above_band_gap_eV": 0.08, "onset_of_direct_absorption_at_10_per_μm_eV": 6.24, "direct_absorption_at_589_nm_per_μm": 0, "efficiency_of_an_ideal_solar_cell_0.5_μm_thick_by_direct_absorption_percent": 0.0}, "structure": {"cell": {"a": 13.938, "b": 6.595, "c": 10.267, "beta": 124.76}, "sites": [["Sb", "4a", 0, 0.2667, 0], ["P", "4a", 0.17, 0.1424, 0.8796], ["P", "4a", 0.2449, 0.4263, 0.736], ["P", "4a", 0.3437, 0.0611, 0.6758], ["O", "4a", 0.0614, 0.2432, 0.8481], ["O", "4a", 0.1601, 0.0357, 0.2872], ["O", "4a", 0.1215, 0.5066, 0.1158], ["O", "4a", 0.2504, 0.3171, 0.8776], ["O", "4a", 0.2647, 0.2514, 0.6465], ["O", "4a", 0.248, 0.1035, 0.0682], ["O", "4a", 0.3408, 0.5755, 0.8029], ["O", "4a", 0.402, 0.0038, 0.3461], ["O", "4a", 0.42, 0.1045, 0.6219]], "relaxed_in": "r²SCAN", "starting_structure": "a calculated one from the Alexandria database"}, "ground_state": {"method": "r²SCAN", "program": "dft", "energy_above_hull_meV_per_atom": 0, "magnetic_order": "none"}, "notes_on_the_results": {"notes": ["Every transition is moved up by 0.87 eV, which makes the least direct gap 6.13 eV, as in HSE06. The band gap in HSE06 is 6.04 eV, and without phonons nothing is absorbed between the two.", "The transition across r²SCAN's least direct gap, at the zone-boundary point k = (1, 0, 0), is allowed: its Kane energy 2|p|²/m is 1.54 eV, as a mean over polarisations.", "Some polarisation reaches 1 per μm at 6.13 eV, and at 6.28 eV all of them do, a spread of 0.15 eV. The first polarisation lies at 17° from a and the last at 15° from c, 87° apart.", "Up to 13 eV, the mean ε₂, smoothed, has peaks of 3.3 at 7.3 eV and 1.8 at 9.9 eV.", "Spin–orbit coupling, which is left out, narrows the least direct gap by 0.08 eV, and may move the onsets by as much.", "The remaining notes are on the crystal's structure and ground state.", "The crystal's relaxation moved far from the starting structure."]}, "run_times": {"this_property": ["HSE06 single point with band energies (26 atoms, 18 k-points, bands at 5 k-points): 47 s on 16 vCPUs (AMD EPYC).", "r²SCAN single point with independent-particle optics, 2 runs (26 atoms, 48 k-points): 58 s (1 k-point for the optics, 51 empty bands) and 55 min (82 empty bands) on 4 vCPUs (AMD EPYC).", "Together these used 3.9 vCPU-hours."]}}